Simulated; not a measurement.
{"material": "W₂B on AlSb(001)", "family": "metallic compounds on III–V and II–VI semiconductors", "design": {"semiconductor": "AlSb", "face": "(001)", "contact": "W2B"}, "name": "W₂B on AlSb(001)", "semiconductor": "AlSb", "semiconductor_face": "(001)", "contact": "W2B", "contact_structure": "relaxed from COD 1511333", "contact_space_group": "I4/mcm", "spin": "none, so any magnetic order is left out", "terminating_element": null, "segregated_element": null, "method": "Periodic cells of alternating semiconductor and contact, each with two interfaces and its own orientation of the contact, which takes the strain. The learned potential PET-MAD chose each cell's endings and arrangement. Our DFT code then relaxed all but the semiconductor's middle in r²SCAN (PAW, 480 eV). A barrier joins r²SCAN's Fermi level to the bulk's HSE06 band edges through the electrostatic potential in that middle, with spin–orbit coupling in the valence edge. It and the interface energy are means of the cell's two interfaces. The interface energy is against the bulk semiconductor and the strained contact, whose strain energy is the learned potential's, at the chemical potentials given, which are in the middle of any range that is left free, and against the pure element for any added atoms. That with no reservoir has each cell at the potentials that favour it least, of those that the two crystals allow. A relaxation has settled once its forces are under 0.12 eV/Å and the next step promises under 0.03 eV, or once they are under 0.35 eV/Å and two steps have gained under 0.03 eV.", "check_against_measurements": {"summary": "This method failed its comparison with measurements on such contacts. Against 47 published barriers of cleanly laid contacts on III–V crystals, nearly all pure metals and two on an antimony-covered face, it was 0.30 eV off (root mean square), and 0.19 eV too low on average. The difference between two contacts on one crystal was 0.22 eV off, which is worse than the 0.17 eV of predicting none, though the difference between two semiconductors under one metal did beat that. These compounds, the ordered alloys and interface energies are unchecked. So these values are this method's, and aren't known to be a real contact's.", "properties": {}}, "notes": ["with one cell, the barrier is that of the arrangement found, and another search could give a different one", "every interface is clean and at 0 K; the search lets the outer 3 to 4 Å of each crystal mix, which for a reactive metal can take up most or all of the contact, as that may be only 11 Å thick", "the search is short and can miss the lowest arrangement, and the barriers have no image lowering or band bending", "the k-mesh is shifted to leave out the zone's centre, so states at a band's very edge aren't sampled; a negative barrier means that the Fermi level lies in the band, and its size is rough", "VASP supplied the band edges' small steps from the k-mesh to the true extrema, and the spin–orbit shift"], "electron_barrier_eV": 0.83, "hole_barrier_eV": 0.74, "hse06_band_gap_eV": 1.57, "interface_energy_J_per_m2": 1.76, "interface_energy_with_no_reservoir_J_per_m2": 1.95, "values_are": "means over the cells", "cells_without_a_result": 0, "barrier_standard_error_eV": 0.14, "barrier_standard_error_is": "from the 0.14 eV by which such a contact's cells usually scatter", "chemical_potentials_against_the_elements_eV": {"Al": -0.27, "Sb": -0.27, "W": -0.2, "B": -0.4}, "cells": [{"contact_face": "(101)", "contact_strains_percent": [0.6, -6.7], "area_angstrom2": 114.6, "formula": "Al56B49Sb48W95", "electron_barrier_eV": 0.83, "hole_barrier_eV": 0.74, "interface_energy_J_per_m2": 1.76, "rough_electron_barriers_at_the_semiconductors_upper_and_lower_faces_from_the_field_in_its_middle_eV": [0.77, 0.89], "k_mesh": [4, 2, 1], "largest_force_eV_per_angstrom": 0.097, "relaxation_settled": true, "thickest_mixed_layer_angstrom": 0.1, "contact_atoms": 144, "contact_atoms_over_3.6_angstrom_from_the_semiconductors": 95, "structure_from_the_learned_potential": {"lattice_angstrom": [[8.74, 0.0, 0.0], [0.0, 13.11, 0.0], [-0.275, 1.733, 40.552]], "species": ["W", "W", "W", "W", "W", "W", "B", "B", "B", "B", "B", "B", "W", "W", "W", "W", "W", "W", "B", "B", "W", "W", "W", "W", "B", "B", "W", "B", "B", "W", "W", "Al", "W", "W", "W", "W", "Al", "Al", "Al", "Al", "Al", "Al", "Sb", "Sb", "Sb", "Sb", "Sb", "Sb", "Al", "Al", "Al", "Al", "Al", "Al", "Sb", "Sb", "Sb", "Sb", "Sb", "Sb", "Al", "Al", "Al", "Al", "Al", "Al", "Sb", "Sb", "Sb", "Sb", "Sb", "Sb", "Al", "Al", "Al", "Al", "Al", "Al", "Sb", "Sb", "Sb", "Sb", "Sb", "Sb", "Al", "Al", "Al", "Al", "Al", "Al", "Sb", "Sb", "Sb", "Sb", "Sb", "Sb", "Al", "Al", "Al", "Al", "Al", "Al", "Sb", "Sb", "Sb", "Sb", "Sb", "Sb", "Al", "Al", "Al", "Al", "Al", "Al", "Sb", "Sb", "Sb", "Sb", "Sb", "Sb", "Al", "Al", "Al", "Al", "Al", "Al", "Sb", "Sb", "Sb", "Sb", "Sb", "Sb", "Al", "Al", "Al", "Al", "Al", "Al", "Al", "B", "W", "W", "W", "W", "W", "W", "B", "B", "W", "B", "W", "B", "W", "B", "W", "W", "B", "W", "W", "W", "W", "W", "W", "B", "B", "W", "B", "B", "B", "B", "W", "W", "W", "W", "W", "W", "W", "W", "W", "W", "W", "W", "B", "B", "B", "B", "B", "B", "W", "W", "W", "W", "W", "W", "W", "W", "W", "W", "W", "W", "B", "B", "B", "B", "B", "B", "W", "W", "W", "W", "W", "W", "W", "W", "W", "W", "W", "W", "B", "B", "B", "B", "B", "B", "W", "W", "W", "W", "W", "W", "W", "W", "W", "W", "W", "W", "B", "B", "B", "B", "B", "B", "W", "W", "W", "W", "W", "W"], "cartesian_positions_angstrom": [[5.201, 3.518, -15.26], [8.127, 12.231, -15.244], [0.846, 3.511, -15.243], [3.755, 12.237, -15.24], [2.308, 7.862, -15.176], [6.671, 7.857, -15.176], [5.926, 12.706, -14.716], [1.545, 12.724, -14.703], [7.382, 3.961, -14.707], [0.107, 8.324, -14.668], [4.479, 8.332, -14.669], [3.015, 3.973, -14.679], [7.256, 1.639, -14.669], [2.902, 1.641, -14.645], [5.814, 10.39, -14.601], [1.445, 10.399, -14.6], [8.728, 5.994, -14.567], [4.382, 6.028, -14.561], [6.313, 3.189, -13.356], [2.009, 3.196, -13.3], [0.603, 1.175, -13.269], [4.993, 1.15, -13.268], [7.945, 9.897, -13.234], [3.579, 9.893, -13.228], [0.52, 11.992, -13.203], [4.884, 11.96, -13.192], [2.117, 5.5, -13.177], [7.813, 7.571, -13.158], [3.447, 7.572, -13.139], [6.505, 5.444, -13.149], [2.724, 12.483, -12.757], [8.667, 3.754, -12.756], [7.095, 12.495, -12.746], [4.193, 3.656, -12.74], [1.274, 8.103, -12.673], [5.647, 8.103, -12.67], [7.183, 1.874, -11.673], [4.343, 6.119, -11.668], [1.35, 10.582, -11.66], [2.733, 1.81, -11.667], [5.736, 10.574, -11.648], [8.659, 6.17, -11.616], [2.493, 4.432, -10.375], [6.744, 4.34, -10.354], [6.608, 12.882, -9.981], [1.908, 8.556, -9.964], [6.288, 8.545, -9.957], [2.253, 12.871, -9.96], [0.155, 4.44, -8.642], [4.558, 4.496, -8.586], [4.152, 8.744, -8.466], [0.039, 13.077, -8.464], [8.522, 8.725, -8.458], [4.417, 13.094, -8.453], [4.392, 2.251, -7.023], [4.362, 6.572, -6.929], [4.359, 10.918, -6.922], [0.031, 2.233, -7.032], [0.001, 6.527, -6.958], [-0.014, 10.906, -6.923], [6.555, 10.925, -5.408], [6.555, 2.185, -5.408], [6.555, 6.555, -5.408], [2.185, 10.925, -5.408], [2.185, 2.185, -5.408], [2.185, 6.555, -5.408], [6.555, 0.0, -3.863], [6.555, 4.37, -3.863], [6.555, 8.74, -3.863], [2.185, 0.0, -3.863], [2.185, 4.37, -3.863], [2.185, 8.74, -3.863], [0.0, 8.74, -2.318], [0.0, 13.11, -2.318], [0.0, 4.37, -2.318], [4.37, 8.74, -2.318], [4.37, 13.11, -2.318], [4.37, 4.37, -2.318], [0.0, 10.925, -0.772], [0.0, 2.185, -0.772], [0.0, 6.555, -0.772], [4.37, 10.925, -0.772], [4.37, 2.185, -0.772], [4.37, 6.555, -0.772], [2.185, 6.555, 0.772], [2.185, 10.925, 0.772], [2.185, 2.185, 0.772], [6.555, 6.555, 0.772], [6.555, 10.925, 0.772], [6.555, 2.185, 0.772], [2.185, 8.74, 2.318], [2.185, 0.0, 2.318], [2.185, 4.37, 2.318], [6.555, 8.74, 2.318], [6.555, 0.0, 2.318], [6.555, 4.37, 2.318], [4.37, 4.37, 3.863], [4.37, 8.74, 3.863], [4.37, 13.11, 3.863], [0.0, 4.37, 3.863], [0.0, 8.74, 3.863], [0.0, 13.11, 3.863], [4.37, 6.555, 5.408], [4.37, 10.925, 5.408], [4.37, 2.185, 5.408], [0.0, 6.555, 5.408], [0.0, 10.925, 5.408], [0.0, 2.185, 5.408], [6.55, 2.208, 6.924], [6.556, 6.609, 6.94], [6.55, 10.889, 6.989], [2.178, 2.195, 6.916], [2.191, 6.598, 6.924], [2.188, 10.815, 6.961], [2.127, 13.073, 8.361], [2.26, 4.422, 8.43], [6.459, 0.034, 8.47], [6.609, 4.418, 8.462], [2.242, 8.65, 8.635], [6.601, 8.694, 8.626], [8.817, 4.417, 9.94], [8.696, 0.023, 9.906], [4.234, 0.169, 9.967], [4.437, 4.416, 9.975], [0.056, 8.563, 10.229], [4.449, 8.636, 10.257], [3.638, 11.054, 11.377], [0.489, 2.201, 11.36], [8.347, 10.939, 11.415], [4.147, 2.326, 11.53], [4.5, 6.248, 11.978], [0.144, 6.189, 12.003], [5.92, 10.258, 12.556], [6.986, 1.903, 12.598], [2.214, 3.802, 13.166], [4.915, 12.811, 13.242], [3.479, 8.391, 13.239], [0.679, 12.665, 13.261], [7.831, 8.328, 13.272], [6.401, 3.928, 13.933], [2.17, 6.297, 14.096], [6.513, 6.191, 14.126], [0.712, 1.962, 14.263], [3.64, 10.745, 14.28], [5.071, 2.088, 14.276], [8.046, 10.722, 14.296], [5.864, 11.29, 14.687], [7.29, 2.58, 14.743], [8.601, 4.57, 14.723], [1.476, 11.232, 14.77], [7.162, 0.226, 14.785], [2.881, 2.48, 14.8], [4.302, 4.602, 14.788], [4.393, 6.891, 14.796], [5.685, 8.923, 14.812], [1.338, 8.932, 14.81], [8.763, 6.863, 14.814], [2.776, 0.203, 14.848], [1.988, 4.072, 16.13], [4.914, 12.792, 16.166], [7.817, 8.41, 16.16], [0.52, 12.789, 16.176], [3.439, 8.416, 16.173], [3.341, 6.107, 16.209], [7.721, 6.094, 16.216], [6.376, 4.064, 16.234], [4.79, 10.47, 16.253], [6.243, 1.728, 16.262], [1.874, 1.756, 16.262], [0.428, 10.469, 16.275], [5.535, 6.574, 16.741], [1.16, 6.557, 16.742], [8.418, 2.207, 16.757], [6.956, 10.94, 16.753], [4.053, 2.211, 16.766], [2.596, 10.94, 16.777], [4.081, 4.57, 17.923], [5.535, 8.93, 17.926], [6.991, 0.191, 17.929], [8.459, 4.574, 17.926], [1.165, 8.921, 17.927], [2.62, 0.195, 17.93], [4.794, 0.649, 18.447], [6.257, 5.026, 18.463], [7.71, 9.392, 18.441], [0.426, 0.648, 18.445], [1.891, 5.022, 18.444], [3.342, 9.388, 18.449], [6.125, 2.692, 18.547], [7.596, 7.071, 18.525], [0.296, 11.434, 18.534], [1.754, 2.705, 18.514], [3.224, 7.066, 18.524], [4.67, 11.436, 18.529], [3.884, 2.214, 19.87], [5.352, 6.591, 19.868], [6.802, 10.952, 19.877], [8.265, 2.215, 19.872], [0.981, 6.588, 19.872], [2.433, 10.952, 19.879], [3.758, 12.999, 19.95], [5.216, 4.265, 19.947], [6.674, 8.632, 19.949], [8.128, 12.998, 19.951], [0.848, 4.263, 19.948], [2.304, 8.629, 19.951], [5.933, 0.342, 20.464], [7.397, 4.721, 20.462], [0.11, 9.089, 20.468], [1.564, 0.344, 20.463], [3.02, 4.721, 20.46], [4.48, 9.09, 20.468], [3.058, 7.091, 21.64], [4.516, 11.451, 21.649], [5.97, 2.712, 21.631], [7.432, 7.09, 21.639], [0.147, 11.451, 21.65], [1.601, 2.714, 21.632], [3.776, 3.174, 22.145], [5.235, 7.55, 22.157], [6.693, 11.906, 22.162], [8.146, 3.17, 22.145], [0.866, 7.548, 22.166], [2.323, 11.909, 22.163], [5.099, 5.223, 22.214], [6.562, 9.59, 22.242], [8.014, 0.843, 22.224], [0.733, 5.226, 22.231], [2.188, 9.59, 22.242], [3.644, 0.846, 22.226], [2.865, 4.744, 23.569], [4.324, 9.108, 23.599], [5.779, 0.361, 23.573], [7.227, 4.741, 23.552], [8.695, 9.103, 23.608], [1.408, 0.366, 23.575], [2.737, 2.415, 23.643], [4.197, 6.799, 23.646], [5.653, 11.146, 23.678], [7.111, 2.415, 23.636], [8.567, 6.792, 23.656], [1.282, 11.148, 23.679], [4.912, 2.87, 24.162], [6.368, 7.247, 24.174], [7.827, 11.6, 24.194], [0.541, 2.871, 24.166], [2.009, 7.247, 24.19], [3.457, 11.603, 24.192]]}, "structure_relaxed_in_r2scan": {"lattice_angstrom": [[8.74, 0.0, 0.0], [0.0, 13.11, 0.0], [-0.029, 1.688, 40.692]], "species": ["W", "W", "W", "W", "W", "W", "B", "B", "B", "B", "B", "B", "W", "W", "W", "W", "W", "W", "B", "B", "W", "W", "W", "W", "B", "B", "W", "B", "B", "W", "W", "Al", "W", "W", "W", "W", "Al", "Al", "Al", "Al", "Al", "Al", "Sb", "Sb", "Sb", "Sb", "Sb", "Sb", "Al", "Al", "Al", "Al", "Al", "Al", "Sb", "Sb", "Sb", "Sb", "Sb", "Sb", "Al", "Al", "Al", "Al", "Al", "Al", "Sb", "Sb", "Sb", "Sb", "Sb", "Sb", "Al", "Al", "Al", "Al", "Al", "Al", "Sb", "Sb", "Sb", "Sb", "Sb", "Sb", "Al", "Al", "Al", "Al", "Al", "Al", "Sb", "Sb", "Sb", "Sb", "Sb", "Sb", "Al", "Al", "Al", "Al", "Al", "Al", "Sb", "Sb", "Sb", "Sb", "Sb", "Sb", "Al", "Al", "Al", "Al", "Al", "Al", "Sb", "Sb", "Sb", "Sb", "Sb", "Sb", "Al", "Al", "Al", "Al", "Al", "Al", "Sb", "Sb", "Sb", "Sb", "Sb", "Sb", "Al", "Al", "Al", "Al", "Al", "Al", "Al", "B", "W", "W", "W", "W", "W", "W", "B", "B", "W", "B", "W", "B", "W", "B", "W", "W", "B", "W", "W", "W", "W", "W", "W", "B", "B", "W", "B", "B", "B", "B", "W", "W", "W", "W", "W", "W", "W", "W", "W", "W", "W", "W", "B", "B", "B", "B", "B", "B", "W", "W", "W", "W", "W", "W", "W", "W", "W", "W", "W", "W", "B", "B", "B", "B", "B", "B", "W", "W", "W", "W", "W", "W", "W", "W", "W", "W", "W", "W", "B", "B", "B", "B", "B", "B", "W", "W", "W", "W", "W", "W", "W", "W", "W", "W", "W", "W", "B", "B", "B", "B", "B", "B", "W", "W", "W", "W", "W", "W"], "cartesian_positions_angstrom": [[5.06, 3.633, -15.299], [7.996, 12.353, -15.259], [0.705, 3.617, -15.285], [3.628, 12.362, -15.257], [2.179, 7.98, -15.178], [6.538, 7.963, -15.168], [5.802, 12.856, -14.782], [1.429, 12.866, -14.789], [7.254, 4.132, -14.803], [-0.016, 8.476, -14.75], [4.351, 8.482, -14.736], [2.878, 4.109, -14.76], [7.112, 1.801, -14.697], [2.742, 1.778, -14.701], [5.668, 10.533, -14.645], [1.299, 10.548, -14.648], [8.563, 6.132, -14.646], [4.229, 6.17, -14.633], [6.138, 3.314, -13.359], [1.809, 3.298, -13.297], [0.471, 1.246, -13.32], [4.849, 1.282, -13.327], [7.812, 10.012, -13.286], [3.452, 10.027, -13.281], [0.343, 12.073, -13.206], [4.723, 12.089, -13.227], [1.948, 5.599, -13.257], [7.661, 7.682, -13.165], [3.29, 7.697, -13.167], [6.322, 5.558, -13.199], [2.538, 12.603, -12.787], [8.473, 3.864, -12.839], [6.934, 12.624, -12.772], [3.998, 3.776, -12.8], [1.122, 8.21, -12.709], [5.494, 8.21, -12.69], [6.95, 1.982, -11.707], [4.135, 6.252, -11.712], [1.197, 10.671, -11.67], [2.6, 1.919, -11.702], [5.56, 10.683, -11.67], [8.506, 6.258, -11.716], [2.568, 4.462, -10.232], [6.789, 4.37, -10.245], [6.486, 12.814, -9.986], [1.98, 8.6, -10.036], [6.358, 8.604, -10.033], [2.125, 12.871, -9.995], [0.203, 4.419, -8.617], [4.613, 4.456, -8.503], [4.213, 8.775, -8.528], [-0.059, 13.063, -8.472], [8.588, 8.748, -8.519], [4.315, 13.091, -8.47], [4.386, 2.223, -6.993], [4.372, 6.601, -6.94], [4.352, 10.919, -6.93], [0.022, 2.22, -7.022], [0.006, 6.547, -6.975], [-0.016, 10.898, -6.927], [6.555, 10.925, -5.408], [6.555, 2.185, -5.408], [6.555, 6.555, -5.408], [2.185, 10.925, -5.408], [2.185, 2.185, -5.408], [2.185, 6.555, -5.408], [6.555, 0.0, -3.863], [6.555, 4.37, -3.863], [6.555, 8.74, -3.863], [2.185, 0.0, -3.863], [2.185, 4.37, -3.863], [2.185, 8.74, -3.863], [0.0, 8.74, -2.318], [0.0, 13.11, -2.318], [0.0, 4.37, -2.318], [4.37, 8.74, -2.318], [4.37, 13.11, -2.318], [4.37, 4.37, -2.318], [0.0, 10.925, -0.772], [0.0, 2.185, -0.772], [0.0, 6.555, -0.772], [4.37, 10.925, -0.772], [4.37, 2.185, -0.772], [4.37, 6.555, -0.772], [2.185, 6.555, 0.772], [2.185, 10.925, 0.772], [2.185, 2.185, 0.772], [6.555, 6.555, 0.772], [6.555, 10.925, 0.772], [6.555, 2.185, 0.772], [2.185, 8.74, 2.318], [2.185, 0.0, 2.318], [2.185, 4.37, 2.318], [6.555, 8.74, 2.318], [6.555, 0.0, 2.318], [6.555, 4.37, 2.318], [4.37, 4.37, 3.863], [4.37, 8.74, 3.863], [4.37, 13.11, 3.863], [0.0, 4.37, 3.863], [0.0, 8.74, 3.863], [0.0, 13.11, 3.863], [4.37, 6.555, 5.408], [4.37, 10.925, 5.408], [4.37, 2.185, 5.408], [0.0, 6.555, 5.408], [0.0, 10.925, 5.408], [0.0, 2.185, 5.408], [6.547, 2.202, 6.948], [6.557, 6.582, 6.948], [6.556, 10.89, 6.983], [2.178, 2.204, 6.944], [2.19, 6.573, 6.931], [2.189, 10.855, 6.97], [2.119, 13.092, 8.417], [2.235, 4.421, 8.478], [6.457, 0.014, 8.478], [6.591, 4.41, 8.496], [2.236, 8.662, 8.587], [6.6, 8.698, 8.596], [8.788, 4.434, 10.016], [8.663, 0.027, 9.96], [4.255, 0.116, 10.024], [4.417, 4.456, 10.039], [0.06, 8.548, 10.185], [4.43, 8.631, 10.207], [3.612, 10.99, 11.425], [0.532, 2.205, 11.415], [8.365, 10.91, 11.468], [4.336, 2.296, 11.569], [4.568, 6.375, 11.949], [0.163, 6.302, 11.972], [5.946, 10.287, 12.646], [7.007, 1.845, 12.617], [2.266, 3.844, 13.247], [4.993, 12.835, 13.338], [3.484, 8.434, 13.35], [0.71, 12.725, 13.344], [7.88, 8.373, 13.39], [6.411, 3.968, 14.011], [2.158, 6.326, 14.123], [6.519, 6.248, 14.155], [0.765, 2.016, 14.31], [3.681, 10.806, 14.321], [5.106, 2.114, 14.364], [8.11, 10.759, 14.347], [5.911, 11.314, 14.754], [7.339, 2.628, 14.724], [8.628, 4.619, 14.788], [1.525, 11.279, 14.828], [7.179, 0.263, 14.851], [2.921, 2.508, 14.833], [4.309, 4.626, 14.865], [4.434, 6.907, 14.844], [5.706, 8.934, 14.87], [1.351, 8.965, 14.907], [8.805, 6.9, 14.863], [2.821, 0.233, 14.899], [2.03, 4.105, 16.218], [4.956, 12.818, 16.251], [7.853, 8.434, 16.247], [0.567, 12.826, 16.251], [3.483, 8.431, 16.248], [3.347, 6.125, 16.295], [7.735, 6.106, 16.308], [6.42, 4.082, 16.306], [4.793, 10.488, 16.342], [6.258, 1.744, 16.39], [1.891, 1.779, 16.34], [0.429, 10.496, 16.376], [5.557, 6.608, 16.805], [1.186, 6.613, 16.791], [8.438, 2.272, 16.788], [6.974, 10.978, 16.809], [4.069, 2.268, 16.804], [2.61, 10.971, 16.83], [4.156, 4.619, 18.022], [5.602, 8.984, 18.018], [7.073, 0.243, 18.02], [8.537, 4.622, 18.027], [1.232, 8.978, 18.028], [2.7, 0.246, 18.003], [4.884, 0.743, 18.456], [6.347, 5.108, 18.489], [7.791, 9.478, 18.471], [0.519, 0.751, 18.446], [1.977, 5.112, 18.449], [3.425, 9.472, 18.482], [6.178, 2.767, 18.631], [7.638, 7.144, 18.591], [0.348, 11.512, 18.603], [1.808, 2.777, 18.594], [3.271, 7.143, 18.594], [4.718, 11.512, 18.607], [3.946, 2.232, 19.95], [5.416, 6.62, 19.95], [6.866, 10.978, 19.96], [8.33, 2.231, 19.949], [1.048, 6.612, 19.945], [2.496, 10.975, 19.962], [3.776, 13.007, 20.093], [5.236, 4.278, 20.089], [6.698, 8.646, 20.09], [8.147, 13.001, 20.1], [0.865, 4.27, 20.096], [2.329, 8.645, 20.09], [5.964, 0.406, 20.515], [7.431, 4.784, 20.52], [0.148, 9.15, 20.535], [1.6, 0.408, 20.508], [3.054, 4.786, 20.505], [4.516, 9.156, 20.534], [3.144, 7.148, 21.747], [4.617, 11.508, 21.767], [6.068, 2.765, 21.742], [7.521, 7.146, 21.75], [0.244, 11.508, 21.77], [1.7, 2.766, 21.741], [3.888, 3.276, 22.17], [5.336, 7.652, 22.191], [6.807, 12.017, 22.184], [8.257, 3.267, 22.168], [0.968, 7.649, 22.198], [2.44, 12.017, 22.177], [5.164, 5.311, 22.297], [6.629, 9.69, 22.336], [8.085, 0.937, 22.312], [0.798, 5.31, 22.312], [2.252, 9.682, 22.339], [3.717, 0.939, 22.313], [2.947, 4.791, 23.657], [4.397, 9.152, 23.694], [5.864, 0.394, 23.666], [7.312, 4.779, 23.641], [8.77, 9.144, 23.708], [1.488, 0.394, 23.658], [2.788, 2.445, 23.78], [4.243, 6.834, 23.778], [5.684, 11.161, 23.85], [7.156, 2.442, 23.785], [8.616, 6.827, 23.792], [1.314, 11.165, 23.847], [4.978, 2.932, 24.235], [6.429, 7.316, 24.237], [7.873, 11.666, 24.279], [0.606, 2.929, 24.242], [2.065, 7.315, 24.271], [3.505, 11.677, 24.27]]}}], "notes_on_the_results": {"notes": ["the search could add or remove atoms at the chemical potentials given, as if from a reservoir, and the interface energy includes what that gained; had the two crystals been their only source, with pure elements left over, the same cells would give 1.95 J/m², or less if those elements reacted in turn"]}, "run_times": ["structure search with the learned potential PET-MAD (248 atoms): 1,417 s on 16 vCPUs (AMD EPYC).", "r²SCAN relaxation in our DFT code (248 atoms): 547 s on 60 vCPUs (AMD EPYC).", "r²SCAN single point in our DFT code (248 atoms): 434 s on 60 vCPUs (AMD EPYC)."]}